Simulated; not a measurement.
{"property": "adsorption energy beyond DFT", "adsorbate": "O", "adsorbate_name": "oxygen atom", "adsorbate_formula": "O", "surface": "bare Cu(100)", "series": ["Adsorption of single atoms on bare Cu(100), changing the element", "Adsorption of OHx on bare Cu(100), changing the number of H", "Adsorption of O on bare Cu, changing the face"], "definition": "The energy of the slab with one adsorbate, less those of the relaxed clean slab and the free adsorbate, so that a negative one means binding. It has no zero-point, thermal or spin–orbit term.", "slab": "The slab was cut from the bulk crystal, with 4 atomic layers. The lowest 2 are held at the bulk's places. Its cell has 64 Cu, and one adsorbate on one side, which is 0.99 per nm².", "structures": "A value beyond DFT is from single points on r²SCAN+rVV10's lattice and structures, and not at its own minimum. The structure with the adsorbate is the lowest found in which it stays whole, from poses that learned potentials proposed. It is bonded to 4 Cu of the surface.", "methods": {"RPA": "Exact exchange and the RPA's correlation on PBEsol's orbitals, with PAW, cutoffs of 570 eV for the orbitals and 200 eV for the response, and the DFT code's own corrections for that cutoff and for the mesh. It takes the whole slab, without spin, in a cell 20 Å high, with a shifted 2×2 mesh, and the free adsorbate in a box, spin-polarised, with 2 unpaired electrons. The slab has Fermi–Dirac smearing of 0.1 eV.", "the functionals": "Plane-wave PAW DFT, with a dipole correction and Gaussian smearing of 0.2 eV, extrapolated to none. r²SCAN+rVV10 relaxed the slabs at a cutoff of 570 eV with a shifted 2×2 mesh, and their energies are single points with a shifted 4×4 mesh. rev-vdW-DF2, vdW-DF2 and RPBE each relaxed the lowest structure and its references again, with no search of its own (so a looser form may be lower in it) and with the slab scaled to its own lattice, at 510 eV (570 for vdW-DF2). The free adsorbate is in a box, at Γ with 0.01 eV of smearing. The DFT code's cutoffs are the middle of a smooth edge, and its single points have its search for lower electronic states. The slab's runs have no spin, and that with the adsorbate was tested for a magnetic state."}, "known_errors": {"beyond DFT": "Against 14 measured energies of H, O, I, CH₃, CO and NO on late transition metals, RPA erred by 0.12 eV (6%) on average, which met our marks; r²SCAN+rVV10 erred by 0.54 eV (27%) in the same cases. In tests of convergence alone, a finer mesh or a higher response cutoff moved the RPA by 0.01 eV (1%) on average.", "the functionals": "Against 21 measured energies of atoms, CH₃, CO and NO on late transition metals, most at a higher coverage than ours, r²SCAN+rVV10 failed our check. It missed them by 0.55 eV on average (23% of their mean), always binding too strongly, and changes between like cases by 0.14 eV (38%). The other methods' errors in the energies were 20% in rev-vdW-DF2, 8% in vdW-DF2 and 8% in RPBE. For CO and NO alone r²SCAN+rVV10's error was 51%, and it put CO on another site on 4 of 5 metals where it is measured on top. Against the RPA on its own structures, on Cu, Ru, Mo and TiN, r²SCAN+rVV10 bound molecules more strongly by 0.42 eV on average (44%, in 38 cases), and atoms and radicals by 0.45 eV (12%, in 17). rev-vdW-DF2 did so by 21% and 13%. In 70 random cases, two searches that were at least as thorough as this one differed by over 0.05 eV in five (by up to 1.2 eV, or about 50%), and in a sixth only one of them found a minimum with the molecule whole. So a lower structure is missed in a few per cent or more. In 25 cases, 1.3 to 2 times the area moved the energy by 0.02 eV on average (1%), and 0.19 at most. On ten metallic faces two more held layers moved CO's and O's energies by 0.06 eV on average (2%), and by 0.13 at most."}, "adsorption_energy_eV": {"RPA": -4.64, "r²SCAN+rVV10": -5.21, "rev-vdW-DF2": -5.16, "vdW-DF2": -4.59, "RPBE": -4.54}, "agreement": "All the methods agree on the sign.", "structure": {"about": "In Å, from the slab's nearest atom, with z along the outward normal.", "cell_ang": [[10.07, 0.0, 0.0], [0.0, 10.07, 0.0], [0.0, 0.0, 22.0]], "adsorbate": ["O -1.28 1.28 0.75"], "nearest_atoms_of_the_slab": ["Cu 0.00 0.00 0.00", "Cu -2.57 2.57 0.00", "Cu 0.00 2.57 0.00", "Cu -2.57 0.00 0.00", "Cu -1.28 1.28 -1.87", "Cu -1.28 -1.23 -1.80", "Cu 1.22 1.28 -1.80", "Cu -3.79 1.28 -1.80", "Cu -1.28 3.79 -1.80", "Cu -0.02 -2.51 -0.08"]}, "run_times": ["the RPA on PBEsol's orbitals, in the DFT code, 3 runs (1 to 65 atoms): 11 to 131 s each on one H100."]}